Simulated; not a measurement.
{"series": "A free film of a compound in the phase polar orthorhombic (Pca2₁) with (100) faces, 2 layers of cations thick, at its crystal's own lattice, with 2 × (H2O taken up) on each face of the cell", "what_changes": "the compound", "about": "These values are gathered from the members' own records, and the series may have further members that aren't given here. A pair of members is compared in the methods that have both. The methods disagree on it if two put it in opposite orders, each by more than any stated margin, and it's otherwise too close to tell if one is within that margin. Signs are counted likewise. A percentage is null where the mean size is within the margin. Agreement between methods doesn't show that they're right.", "quantities": [{"quantity": "the mean surface energy of its two faces, against free H2O at 0 K, in J/m²", "methods_and_checks": ["Single points, in VASP unless another code is named, on r²SCAN+rVV10 structures that the learned potential PET-MAD searched, at 0 K with static nuclei. One-shot HSE06 is HSE06's energy and levels on r²SCAN+rVV10's orbitals, without self-consistency. r²SCAN+rVV10's adsorption energies of water, with no vibrations, against 10 heats measured on oxides' powders: 39% off on average (our mark is 25%), and 10 are too large in size; the changes between them are 59% off (mark 50%), and 26 of 33 go the right way. This missed our marks. r²SCAN+rVV10's adsorption energies of water and ammonia, with no vibrations, against 6 from thermal desorption off single faces of TiO2 and MgO: 24% off on average (our mark is 25%), and 5 are too large in size; the changes between them are 40% off (mark 50%), and 6 of 6 go the right way. This met our marks. r²SCAN+rVV10's surface energies with water, against 7 measured on powders: 62% off on average (our mark is 25%), and 0 are too large in size; the changes between them are 92% off (mark 50%), and 13 of 17 go the right way. This missed our marks. A search with twice the effort, from another seed, found a lower form, by over 0.02 J/m², in 3 of 34 films with an ending or moved ions that keep their phase. The largest gain was 0.09 J/m², or 8% of their mean surface energy. The records give the forms so found, but a film with no such start may have missed as much."], "members": [{"member": "HfO2", "note": "Its polar shift is only rough, and can be off by up to 40% of the crystal's. It's taken from its middle cations' bonded anions alone, as the film is too thin or too rearranged for their whole cages.", "r²SCAN+rVV10": -0.065, "r²SCAN": -0.103, "PBEsol": -0.182, "LDA": -0.488, "one-shot HSE06": 0.025, "HSE06": 0.019}, {"member": "ZrO2", "note": "Its polar shift is only rough, and can be off by up to 40% of the crystal's. It's taken from its middle cations' bonded anions alone, as the film is too thin or too rearranged for their whole cages.", "r²SCAN+rVV10": -0.098, "r²SCAN": -0.13, "PBEsol": -0.193, "LDA": -0.479, "one-shot HSE06": -0.003, "HSE06": -0.008}, {"member": "Hf0.5Zr0.5O2", "note": "Its polar shift is only rough, and can be off by up to 40% of the crystal's. It's taken from its middle cations' bonded anions alone, as the film is too thin or too rearranged for their whole cages.", "r²SCAN+rVV10": -0.082, "r²SCAN": -0.117, "PBEsol": -0.188, "LDA": -0.484, "one-shot HSE06": 0.01, "HSE06": 0.005}], "agreement": {"margin": 0.02, "all methods": {"on_each_member's_sign": {"agree": 0, "disagree": 1, "too_close_to_tell": 2}, "on_each_pair's_order": {"agree": 0, "disagree": 0, "too_close_to_tell": 3}}, "r²SCAN against r²SCAN+rVV10": {"on_each_member's_sign": {"agree": 3, "disagree": 0}, "on_each_pair's_order": {"agree": 1, "disagree": 0, "too_close_to_tell": 2}, "mean_difference": -0.035, "mean_absolute_difference_as_percent_of_the_mean_size": 42.9, "mean_absolute_difference_in_changes_between_members_as_percent_of_their_mean_size": 18.2}, "PBEsol against r²SCAN+rVV10": {"on_each_member's_sign": {"agree": 3, "disagree": 0}, "on_each_pair's_order": {"agree": 0, "disagree": 0, "too_close_to_tell": 3}, "mean_difference": -0.106, "mean_absolute_difference_as_percent_of_the_mean_size": 129.8, "mean_absolute_difference_in_changes_between_members_as_percent_of_their_mean_size": 66.7}, "LDA against r²SCAN+rVV10": {"on_each_member's_sign": {"agree": 3, "disagree": 0}, "on_each_pair's_order": {"agree": 0, "disagree": 0, "too_close_to_tell": 3}, "mean_difference": -0.402, "mean_absolute_difference_as_percent_of_the_mean_size": 492.2, "mean_absolute_difference_in_changes_between_members_as_percent_of_their_mean_size": 127.3}, "one-shot HSE06 against r²SCAN+rVV10": {"on_each_member's_sign": {"agree": 0, "disagree": 1, "too_close_to_tell": 2}, "on_each_pair's_order": {"agree": 1, "disagree": 0, "too_close_to_tell": 2}, "mean_difference": 0.0923, "mean_absolute_difference_as_percent_of_the_mean_size": 113.1, "mean_absolute_difference_in_changes_between_members_as_percent_of_their_mean_size": 15.2}, "HSE06 against r²SCAN+rVV10": {"on_each_member's_sign": {"agree": 0, "disagree": 0, "too_close_to_tell": 3}, "on_each_pair's_order": {"agree": 1, "disagree": 0, "too_close_to_tell": 2}, "mean_difference": 0.087, "mean_absolute_difference_as_percent_of_the_mean_size": 106.5, "mean_absolute_difference_in_changes_between_members_as_percent_of_their_mean_size": 18.2}}}, {"quantity": "the film's energy over the compound's usual crystal, against free H2O at 0 K, in meV per cation", "methods_and_checks": ["Single points, in VASP unless another code is named, on r²SCAN+rVV10 structures that the learned potential PET-MAD searched, at 0 K with static nuclei. One-shot HSE06 is HSE06's energy and levels on r²SCAN+rVV10's orbitals, without self-consistency. r²SCAN+rVV10's adsorption energies of water, with no vibrations, against 10 heats measured on oxides' powders: 39% off on average (our mark is 25%), and 10 are too large in size; the changes between them are 59% off (mark 50%), and 26 of 33 go the right way. This missed our marks. r²SCAN+rVV10's adsorption energies of water and ammonia, with no vibrations, against 6 from thermal desorption off single faces of TiO2 and MgO: 24% off on average (our mark is 25%), and 5 are too large in size; the changes between them are 40% off (mark 50%), and 6 of 6 go the right way. This met our marks. r²SCAN+rVV10's surface energies with water, against 7 measured on powders: 62% off on average (our mark is 25%), and 0 are too large in size; the changes between them are 92% off (mark 50%), and 13 of 17 go the right way. This missed our marks. A search with twice the effort, from another seed, found a lower form, by over 0.02 J/m², in 3 of 34 films with an ending or moved ions that keep their phase. The largest gain was 0.09 J/m², or 8% of their mean surface energy. The records give the forms so found, but a film with no such start may have missed as much."], "members": [{"member": "HfO2", "note": "Its polar shift is only rough, and can be off by up to 40% of the crystal's. It's taken from its middle cations' bonded anions alone, as the film is too thin or too rearranged for their whole cages.", "r²SCAN+rVV10": -6.2, "r²SCAN": -19.5, "PBEsol": -83.4, "LDA": -336.0, "one-shot HSE06": 91.4, "HSE06": 87.5}, {"member": "ZrO2", "note": "Its polar shift is only rough, and can be off by up to 40% of the crystal's. It's taken from its middle cations' bonded anions alone, as the film is too thin or too rearranged for their whole cages.", "r²SCAN+rVV10": -43.9, "r²SCAN": -54.1, "PBEsol": -102.8, "LDA": -344.7, "one-shot HSE06": 59.7, "HSE06": 55.9}, {"member": "Hf0.5Zr0.5O2", "note": "Its polar shift is only rough, and can be off by up to 40% of the crystal's. It's taken from its middle cations' bonded anions alone, as the film is too thin or too rearranged for their whole cages.", "r²SCAN+rVV10": -26.3, "r²SCAN": -38.2, "PBEsol": -94.3, "LDA": -341.6, "one-shot HSE06": 74.2, "HSE06": 70.3}], "agreement": {"margin": 3.0, "all methods": {"on_each_member's_sign": {"agree": 0, "disagree": 3}, "on_each_pair's_order": {"agree": 3, "disagree": 0}}, "r²SCAN against r²SCAN+rVV10": {"on_each_member's_sign": {"agree": 3, "disagree": 0}, "on_each_pair's_order": {"agree": 3, "disagree": 0}, "mean_difference": -11.8, "mean_absolute_difference_as_percent_of_the_mean_size": 46.3, "mean_absolute_difference_in_changes_between_members_as_percent_of_their_mean_size": 8.2}, "PBEsol against r²SCAN+rVV10": {"on_each_member's_sign": {"agree": 3, "disagree": 0}, "on_each_pair's_order": {"agree": 3, "disagree": 0}, "mean_difference": -68.0, "mean_absolute_difference_as_percent_of_the_mean_size": 267.1, "mean_absolute_difference_in_changes_between_members_as_percent_of_their_mean_size": 48.5}, "LDA against r²SCAN+rVV10": {"on_each_member's_sign": {"agree": 3, "disagree": 0}, "on_each_pair's_order": {"agree": 3, "disagree": 0}, "mean_difference": -315.0, "mean_absolute_difference_as_percent_of_the_mean_size": 1238.1, "mean_absolute_difference_in_changes_between_members_as_percent_of_their_mean_size": 76.9}, "one-shot HSE06 against r²SCAN+rVV10": {"on_each_member's_sign": {"agree": 0, "disagree": 3}, "on_each_pair's_order": {"agree": 3, "disagree": 0}, "mean_difference": 101.0, "mean_absolute_difference_as_percent_of_the_mean_size": 394.9, "mean_absolute_difference_in_changes_between_members_as_percent_of_their_mean_size": 15.9}, "HSE06 against r²SCAN+rVV10": {"on_each_member's_sign": {"agree": 0, "disagree": 3}, "on_each_pair's_order": {"agree": 3, "disagree": 0}, "mean_difference": 96.7, "mean_absolute_difference_as_percent_of_the_mean_size": 379.7, "mean_absolute_difference_in_changes_between_members_as_percent_of_their_mean_size": 16.2}}}, {"quantity": "the film's gap, in eV", "methods_and_checks": ["Single points, in VASP unless another code is named, on r²SCAN+rVV10 structures that the learned potential PET-MAD searched, at 0 K with static nuclei. One-shot HSE06 is HSE06's energy and levels on r²SCAN+rVV10's orbitals, without self-consistency. The crystals' ionisation energies in HSE06, one-shot or self-consistent, against 9 from photoemission on oxides and GaN: 7% off on average (our mark is 10%), and 3 are too large in size; the changes between them are 71% off (mark 50%), and 24 of 27 go the right way. This missed our marks. A search with twice the effort, from another seed, found a lower form, by over 0.02 J/m², in 3 of 34 films with an ending or moved ions that keep their phase. The largest gain was 0.09 J/m², or 8% of their mean surface energy. The records give the forms so found, but a film with no such start may have missed as much. With hydrogen on the faces, the levels depend on which of several nearly tied arrangements is lowest. In 33 of our first 94 watered films with several forms, those within 0.1 eV of each other differed by over 0.5 eV in the vacuum's step, and by up to 1.9 eV, or 30% of an ionisation energy. One-shot gaps are wider than self-consistent ones by 10% in TiO2, 32% in CeO2, and within 5% of them in our other compounds that had both."], "members": [{"member": "HfO2", "note": "Its polar shift is only rough, and can be off by up to 40% of the crystal's. It's taken from its middle cations' bonded anions alone, as the film is too thin or too rearranged for their whole cages.", "r²SCAN+rVV10": 5.25, "one-shot HSE06": 6.27, "HSE06": 6.2}, {"member": "ZrO2", "note": "Its polar shift is only rough, and can be off by up to 40% of the crystal's. It's taken from its middle cations' bonded anions alone, as the film is too thin or too rearranged for their whole cages.", "r²SCAN+rVV10": 4.77, "one-shot HSE06": 6.01, "HSE06": 5.91}, {"member": "Hf0.5Zr0.5O2", "note": "Its polar shift is only rough, and can be off by up to 40% of the crystal's. It's taken from its middle cations' bonded anions alone, as the film is too thin or too rearranged for their whole cages.", "r²SCAN+rVV10": 4.85, "one-shot HSE06": 6.1, "HSE06": 6.01}], "agreement": {"margin": 0.05, "all methods": {"on_each_member's_sign": {"agree": 3, "disagree": 0}, "on_each_pair's_order": {"agree": 3, "disagree": 0}}, "one-shot HSE06 against r²SCAN+rVV10": {"on_each_member's_sign": {"agree": 3, "disagree": 0}, "on_each_pair's_order": {"agree": 3, "disagree": 0}, "mean_difference": 1.17, "mean_absolute_difference_as_percent_of_the_mean_size": 23.6, "mean_absolute_difference_in_changes_between_members_as_percent_of_their_mean_size": 47.9}, "HSE06 against r²SCAN+rVV10": {"on_each_member's_sign": {"agree": 3, "disagree": 0}, "on_each_pair's_order": {"agree": 3, "disagree": 0}, "mean_difference": 1.08, "mean_absolute_difference_as_percent_of_the_mean_size": 21.9, "mean_absolute_difference_in_changes_between_members_as_percent_of_their_mean_size": 43.7}}}, {"quantity": "the crystal's ionisation energy through the film's faces, as their mean, in eV", "methods_and_checks": ["Single points, in VASP unless another code is named, on r²SCAN+rVV10 structures that the learned potential PET-MAD searched, at 0 K with static nuclei. One-shot HSE06 is HSE06's energy and levels on r²SCAN+rVV10's orbitals, without self-consistency. The crystals' ionisation energies in HSE06, one-shot or self-consistent, against 9 from photoemission on oxides and GaN: 7% off on average (our mark is 10%), and 3 are too large in size; the changes between them are 71% off (mark 50%), and 24 of 27 go the right way. This missed our marks. A search with twice the effort, from another seed, found a lower form, by over 0.02 J/m², in 3 of 34 films with an ending or moved ions that keep their phase. The largest gain was 0.09 J/m², or 8% of their mean surface energy. The records give the forms so found, but a film with no such start may have missed as much. With hydrogen on the faces, the levels depend on which of several nearly tied arrangements is lowest. In 33 of our first 94 watered films with several forms, those within 0.1 eV of each other differed by over 0.5 eV in the vacuum's step, and by up to 1.9 eV, or 30% of an ionisation energy. One-shot gaps are wider than self-consistent ones by 10% in TiO2, 32% in CeO2, and within 5% of them in our other compounds that had both."], "members": [{"member": "HfO2", "note": "Its polar shift is only rough, and can be off by up to 40% of the crystal's. It's taken from its middle cations' bonded anions alone, as the film is too thin or too rearranged for their whole cages.", "r²SCAN+rVV10": 6.1, "one-shot HSE06": 6.85, "HSE06": 6.84}, {"member": "ZrO2", "note": "Its polar shift is only rough, and can be off by up to 40% of the crystal's. It's taken from its middle cations' bonded anions alone, as the film is too thin or too rearranged for their whole cages.", "r²SCAN+rVV10": 6.14, "one-shot HSE06": 6.89, "HSE06": 6.88}, {"member": "Hf0.5Zr0.5O2", "note": "Its polar shift is only rough, and can be off by up to 40% of the crystal's. It's taken from its middle cations' bonded anions alone, as the film is too thin or too rearranged for their whole cages.", "r²SCAN+rVV10": 6.1, "one-shot HSE06": 6.86, "HSE06": 6.84}], "agreement": {"margin": 0.05, "all methods": {"on_each_member's_sign": {"agree": 3, "disagree": 0}, "on_each_pair's_order": {"agree": 0, "disagree": 0, "too_close_to_tell": 3}}, "one-shot HSE06 against r²SCAN+rVV10": {"on_each_member's_sign": {"agree": 3, "disagree": 0}, "on_each_pair's_order": {"agree": 0, "disagree": 0, "too_close_to_tell": 3}, "mean_difference": 0.753, "mean_absolute_difference_as_percent_of_the_mean_size": 12.3, "mean_absolute_difference_in_changes_between_members_as_percent_of_their_mean_size": null}, "HSE06 against r²SCAN+rVV10": {"on_each_member's_sign": {"agree": 3, "disagree": 0}, "on_each_pair's_order": {"agree": 0, "disagree": 0, "too_close_to_tell": 3}, "mean_difference": 0.74, "mean_absolute_difference_as_percent_of_the_mean_size": 12.1, "mean_absolute_difference_in_changes_between_members_as_percent_of_their_mean_size": null}}}, {"quantity": "the mean surface stress, in N/m", "methods_and_checks": ["Single points, in VASP unless another code is named, on r²SCAN+rVV10 structures that the learned potential PET-MAD searched, at 0 K with static nuclei. One-shot HSE06 is HSE06's energy and levels on r²SCAN+rVV10's orbitals, without self-consistency. It hasn't been checked against measurements. A search with twice the effort, from another seed, found a lower form, by over 0.02 J/m², in 3 of 34 films with an ending or moved ions that keep their phase. The largest gain was 0.09 J/m², or 8% of their mean surface energy. The records give the forms so found, but a film with no such start may have missed as much."], "members": [{"member": "HfO2", "note": "Its polar shift is only rough, and can be off by up to 40% of the crystal's. It's taken from its middle cations' bonded anions alone, as the film is too thin or too rearranged for their whole cages.", "r²SCAN+rVV10": -0.22}, {"member": "ZrO2", "note": "Its polar shift is only rough, and can be off by up to 40% of the crystal's. It's taken from its middle cations' bonded anions alone, as the film is too thin or too rearranged for their whole cages.", "r²SCAN+rVV10": -0.14}, {"member": "Hf0.5Zr0.5O2", "note": "Its polar shift is only rough, and can be off by up to 40% of the crystal's. It's taken from its middle cations' bonded anions alone, as the film is too thin or too rearranged for their whole cages.", "r²SCAN+rVV10": -0.18}]}, {"quantity": "the polar shift in the film's middle, as a percentage of the crystal's", "methods_and_checks": ["Single points, in VASP unless another code is named, on r²SCAN+rVV10 structures that the learned potential PET-MAD searched, at 0 K with static nuclei. One-shot HSE06 is HSE06's energy and levels on r²SCAN+rVV10's orbitals, without self-consistency. It hasn't been checked against measurements. A search with twice the effort, from another seed, found a lower form, by over 0.02 J/m², in 3 of 34 films with an ending or moved ions that keep their phase. The largest gain was 0.09 J/m², or 8% of their mean surface energy. The records give the forms so found, but a film with no such start may have missed as much. With hydrogen on the faces, the levels depend on which of several nearly tied arrangements is lowest. In 33 of our first 94 watered films with several forms, those within 0.1 eV of each other differed by over 0.5 eV in the vacuum's step, and by up to 1.9 eV, or 30% of an ionisation energy."], "members": [{"member": "HfO2", "note": "Its polar shift is only rough, and can be off by up to 40% of the crystal's. It's taken from its middle cations' bonded anions alone, as the film is too thin or too rearranged for their whole cages."}, {"member": "ZrO2", "note": "Its polar shift is only rough, and can be off by up to 40% of the crystal's. It's taken from its middle cations' bonded anions alone, as the film is too thin or too rearranged for their whole cages."}, {"member": "Hf0.5Zr0.5O2", "note": "Its polar shift is only rough, and can be off by up to 40% of the crystal's. It's taken from its middle cations' bonded anions alone, as the film is too thin or too rearranged for their whole cages."}]}]}